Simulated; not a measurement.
{"formula": "La2MgCu4Zn3", "space_group": "P-4m2", "property": "Bader charges", "method": {"name": "r²SCAN, with Bader's analysis of the density", "program": "our DFT code", "known_error": "In our tests on over 100 crystals, our DFT code's and VASP's mean charges of an element differed by 0.01 e in the median, and by about 0.3 e at most, in perchlorates, where our DFT code's match a calculation with all the electrons."}, "notes": ["Sites are numbered by element in the order of the structure's list, and are given only where an element's atoms differ by 0.05 e or more.", "A Bader charge is not an oxidation state: in a salt it's usually smaller, and in an alloy it also counts how the atoms share the space.", "Our own script averages the atoms' charges, and gives any maximum of the density on a bond between two like atoms of a non-metal or metalloid to those atoms.", "Electrons between the atoms, as in an electride, count as an atom's unless the density has a maximum there."], "values": {"mean_charges_e": {"La": 1.47, "Mg": 1.41, "Cu": -0.81, "Zn": -0.37}, "charges_of_unlike_sites_e": {"Cu1": -0.46, "Cu2": -0.44, "Cu3": -1.17, "Zn1": -0.52, "Zn2": -0.29}, "mean_basin_volumes_Å3": {"La": 23.1, "Mg": 7.5, "Cu": 20.0, "Zn": 18.3}}, "structure": {"cell": {"a": 4.221, "c": 10.586}, "sites": [["La", "2g", 0, 0.5, 0.2676], ["Mg", "1a", 0, 0, 0], ["Cu", "1c", 0.5, 0.5, 0.5], ["Cu", "1d", 0, 0, 0.5], ["Cu", "2g", 0, 0.5, 0.8532], ["Zn", "1b", 0.5, 0.5, 0], ["Zn", "2g", 0, 0.5, 0.6174]], "relaxed_in": "r²SCAN", "starting_structure": "a calculated one from the Alexandria database"}, "ground_state": {"method": "r²SCAN", "program": "our DFT code", "energy_above_hull_meV_per_atom": 67, "magnetic_order": "none"}, "run_times": {"this_property": ["Our DFT code, r²SCAN single point with Bader charges (10 atoms, 486 k-points): 58 s on 4 vCPUs (AMD EPYC)."]}}